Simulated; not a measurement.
{"formula": "PrAlO3", "space_group": "R-3c", "property": "the thermal expansion, the Grüneisen parameter, and the volume and bulk modulus when warm", "method": {"name": "quasi-harmonic phonons, starting from the crystal as relaxed in r²SCAN", "program": "The DFT code; the learned potential PET-OMat", "settings": {"functional": "r2SCAN", "axes": false}, "run_in": "r²SCAN", "by_quantity": ["bulk modulus: r²SCAN, Reuss's bound at 300 K", "Grüneisen parameter: r²SCAN, quasi-harmonic to first order, at 300 K", "heat capacity: r²SCAN, quasi-harmonic to first order, at constant pressure, with the electrons' part, if any, at 300 K", "linear thermal expansion: r²SCAN, quasi-harmonic to first order, at 300 K; a mean over directions", "mean linear thermal expansion: r²SCAN, quasi-harmonic to first order; a mean over directions"], "in_general": "Phonons at a few wavevectors are calculated with the crystal pulled and pushed, after relaxing it in the chosen functional. Grüneisen's relation gives the expansion, at the volume of 0 K. Further anharmonicity and magnetic disorder are left out. For 50 simple crystals at 300 K, PBEsol and r²SCAN were typically 5–10% off measurement, and one time in ten a quarter off (Adachi, 2009; Corruccini and Gniewek, 1961; others). The DFT code gives the forces and stresses. Our own scripts take the compliance and the phonons by finite differences, and sum over the modes. Learned potentials, on structures that they relaxed, usually guide the choice of wavevectors and swelling.", "caveats": ["Learned potentials only chose its wavevectors and screened its stability.", "This first-order formula was chosen here over the full quasi-harmonic one because it matched measured expansions better, and this crystal may have been among those compared.", "Our PAW files hold the 4f electrons of Pr in the core, as those of a trivalent ion, so its 4f moments and levels are left out unless a method treats that shell by name."]}, "structure": {"cell": {"a": 5.353, "c": 12.996}, "sites": [["Pr", "6a", 0, 0, 0.25], ["Al", "6b", 0, 0, 0], ["O", "18e", 0.4586, 0, 0.25]], "relaxed_in": "r²SCAN", "starting_structure": "a calculated one from the Materials Project"}, "values": {"mean_linear_thermal_expansion_at_300_K_by_r²SCAN_in_10⁻⁶/K": 8.1, "mean_linear_thermal_expansion_from_300_to_1000_K_by_r²SCAN_in_10⁻⁶/K": 9.7, "mean_Grüneisen_parameter_at_300_K_by_r²SCAN": 1.7, "thermal_pressure_coefficient_at_300_K_by_r²SCAN_in_MPa/K": 4.83, "Reuss_bulk_modulus_at_300_K_by_r²SCAN_in_GPa": "196.6 (and 205.4 at 0 K without vibrations)", "heat_capacity_at_constant_pressure_at_300_K_by_r²SCAN_in_J/(K·mol_of_atoms)": 18.7, "volume_at_300_K_with_vibrations_by_r²SCAN_in_Å³_per_atom": "10.88 (and 10.75 without them)", "mean_linear_thermal_expansion_at_300_K_in_the_full_quasi-harmonic_approximation_by_r²SCAN_in_10⁻⁶/K": 8.4, "share_of_the_positive_part_of_the_expansion_at_300_K_that_modes_with_a_negative_Grüneisen_parameter_cancel_by_r²SCAN_in_%": 0}, "notes_on_the_results": {"notes": ["Thermal expansion, quasi-harmonic to first order, in the DFT code with r²SCAN. The phonons are frozen waves at one special wavevector, in a supercell of 20 atoms, with the crystal pulled and pushed by up to 0.8%. The wavevectors were chosen by the learned potential PET-OMat, which gives 9.2 × 10⁻⁶/K for the mean coefficient, on a structure that the potential relaxed and DFT didn't. In our tests such a set typically missed a denser one's mean coefficient by 1%, and one time in ten by 4%.", "At 300 K the mean linear coefficient is 8.1 × 10⁻⁶/K. The mean coefficient is 3.3 at 100 K, 6.3 at 200 K, 9.0 at 400 K, 9.5 at 500 K, 10.0 at 700 K, 10.3 at 1000 K and 10.4 at 1300 K, and averages 9.7 from 300 to 1000 K. The modes and the stiffness are kept as at 0 K, so a real crystal's coefficient usually rises further when hot.", "At 300 K the coefficient is the mean Grüneisen parameter, 1.70, times the heat capacity, 2.83 J/(K cm³), over three times the bulk modulus, 199.5 GPa by Reuss's bound, all at the volume that zero-point motion gives at 0 K. The first two multiply to the thermal pressure coefficient, by which the pressure rises at fixed volume: 4.83 MPa/K. The full quasi-harmonic approximation, which lets the crystal soften as it swells and here, as a simplification, takes each frequency as a straight line in the strain, gives 8.4 × 10⁻⁶/K, and in insulators tends to overshoot.", "The lowest third of the modes, at 173 cm⁻¹ on average and with 58% of their kinetic energy on Pr, have a Grüneisen parameter of 2.04, and add 4.1 × 10⁻⁶/K to the mean coefficient. For the middle third (381 cm⁻¹, 70% on O) those are 1.33 and 2.2, and for the highest (601 cm⁻¹, 78% on O) 1.65 and 1.8. In our test, a finer set of wavevectors typically moved such a parameter by under 0.1, but by up to 0.4, and a frequency by up to 6%. No mode at these wavevectors has a negative Grüneisen parameter.", "Zero-point motion changes the static crystal's volume by +0.82%, and warming to 300 K by a further +0.41%, which makes 10.88 Å³ per atom. That takes the bulk modulus from the static crystal's 205.4 GPa to 196.6. The heat capacity at 300 K is 18.5 J/(K·mol of atoms) at constant volume, and 18.7 at constant pressure.", "The calculated modes' frequencies follow, in cm⁻¹ at the volume of 0 K, with each one's Grüneisen parameter under an even pressure in brackets. At q = (0, 1/2, 1): 82 (3.41), 95 (2.37), 113 (1.45), 121 (3.09), 137 (2.03), 153 (1.33), 223 (1.59), 249 (1.49), 250 (1.43), 305 (2.02), 334 (1.57), 352 (1.96), 360 (0.98), 361 (1.52), 380 (1.14), 382 (1.29), 396 (1.26), 399 (0.90), 422 (1.33), 429 (1.33), 473 (2.78), 533 (1.08), 538 (1.04), 553 (0.89), 616 (2.46), 626 (2.06), 641 (2.07), 645 (0.91), 662 (1.59), 723 (1.54). Here q is in the reciprocal axes of the conventional cell.", "In DFT the crystal is stable at the wavevectors that were calculated, near the volume that zero-point motion gives it, and hasn't been tested elsewhere. It is stable throughout the zone in the learned potential PET-OMat, on a structure that the potential relaxed and DFT didn't. Left out are defects, melting and other changes of phase, and any anharmonicity beyond the modes' shift with strain."], "on_the_method": {"caveats": ["The wavevectors were chosen by the learned potential PET-OMat, which gives 9.2 × 10⁻⁶/K for the mean coefficient, on a structure that the potential relaxed and DFT didn't. In our tests such a set typically missed a denser one's mean coefficient by 1%, and one time in ten by 4%.", "For the middle third (381 cm⁻¹, 70% on O) those are 1.33 and 2.2, and for the highest (601 cm⁻¹, 78% on O) 1.65 and 1.8. In our test, a finer set of wavevectors typically moved such a parameter by under 0.1, but by up to 0.4, and a frequency by up to 6%."]}}, "run_times": {"this_calculation": ["The learned potential PET-OMat, relaxation, and quasi-harmonic phonons in supercells (10-atom unit cell): 29 s on 4 vCPUs (AMD EPYC).", "r²SCAN single point, 30 runs: from 3 s (10 atoms, 6×6×6 k-mesh) to 33 s (20 atoms, 48 k-points) on 4 vCPUs (AMD EPYC), summing to 8.4 min.", "Together these used 36 vCPU-minutes."]}}